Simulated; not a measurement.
{"formula": "La2AuSb4", "space_group": "P-4m2", "property": "orbital make-up of the electronic states", "method": {"name": "r²SCAN+rVV10, with Löwdin's projections of the states", "program": "our DFT code", "known_error": "In our tests on 61 crystals, our DFT code and VASP agreed within 0.05 eV on a centre and 1 point on a share nine times in ten, but another choice of orbitals often changes a share by 10 to 60% of itself, and typically moves a centre by 0.1 eV, or by 0.3 for an early metal's d and 0.7 for a metal's p."}, "notes": ["Our DFT code projects the states on free atoms' orbitals, made orthogonal by Löwdin's method, and our own script averages over energy, so counts and shares are approximate.", "A shell's centre is the mean energy of the middle 80% of its filled states, over all its element's atoms, and its marks are the means around their 10% and 90% points. Its count includes its share of the bonds, so a formally empty shell has one too.", "Energies are from the Fermi level, and states are counted down to −12 eV, or −17 for La 5d, Sb 5s and Sb 5p. A shell may have gaps between its marks, so its centre is a mean and needn't be a level. Weight in a distant band can pull a mark far out, and the centre too.", "Densities of states are of both spins, and are converged to about 5%, except beside narrow peaks and in dips. Those at the Fermi level are averaged over about 0.1 eV, so beside a steep edge they take in its tail.", "The rest of the states lies in shells that aren't named, such as most elements' outer s, or in no orbital, as between the atoms. Most metals' empty p shells aren't projected on, so their neighbours' counts and shares take in part of that weight.", "The d shell of La is wide enough to take in part of the neighbours' states, so its weight in the filled states and at the Fermi level can be too high.", "The f shell of La is empty in the free atom, so its count is mixed in from other states, and its weight in the filled states and at the Fermi level depends much on the projection.", "These states are calculated without spin–orbit coupling, which would split Au 5d and Sb 5p."], "values": {"filled_shells": {"La 5d": {"electrons_per_atom": 2.2, "centre_eV": -2.4, "lower_mark_eV": null, "upper_mark_eV": -0.5}, "La 4f": {"electrons_per_atom": 0.2, "centre_eV": -1.35, "lower_mark_eV": -5.3, "upper_mark_eV": -0.2}, "Au 5d": {"electrons_per_atom": 9.6, "centre_eV": -5.01, "lower_mark_eV": -5.8, "upper_mark_eV": -3.5}, "Sb 5s": {"electrons_per_atom": 1.6, "centre_eV": -9.0, "lower_mark_eV": -10.4, "upper_mark_eV": -4.9}, "Sb 5p": {"electrons_per_atom": 3.5, "centre_eV": -2.28, "lower_mark_eV": -5.7, "upper_mark_eV": -0.6}}, "states_at_the_fermi_level_per_eV_per_atom": 0.43, "mean_states_per_eV_per_atom_in_ranges_from_the_fermi_level": {"−1.5 to 0 eV": 0.76, "−0.3 to 0 eV": 0.46, "0 to 0.3 eV": 0.35, "0 to 1.5 eV": 0.27}, "shares_at_the_fermi_level_percent": {"Sb 5p": 62, "La 5d": 19, "La 4f": 7, "Au 5d": 4, "Sb 5s": 4, "the rest": 4}, "states_at_the_fermi_level_per_eV_per_atom_of_its_element": {"La 5d": 0.28, "La 4f": 0.1, "Au 5d": 0.13, "Sb 5s": 0.028, "Sb 5p": 0.46}}, "structure": {"cell": {"a": 4.492, "c": 10.004}, "sites": [["La", "2g", 0, 0.5, 0.2412], ["Au", "1a", 0, 0, 0], ["Sb", "1c", 0.5, 0.5, 0.5], ["Sb", "1d", 0, 0, 0.5], ["Sb", "2g", 0, 0.5, 0.8497]], "relaxed_in": "r²SCAN+rVV10", "starting_structure": "a calculated one from the Alexandria database"}, "ground_state": {"method": "r²SCAN+rVV10", "program": "our DFT code", "energy_above_hull_meV_per_atom": 22, "magnetic_order": "none"}, "notes_on_the_results": {"notes": ["Part of La 5d lies far down, among the s bands, which pull its lower mark down to −8.1 eV, so that isn't given as a value.", "Within 1.5 eV of the Fermi level the density of states, per eV and atom and averaged over about 0.1 eV, is highest (1.18) at −1.40 eV. It stays above half of that from −2.18 to −0.43 eV, which reaches beyond those 1.5 eV. Within 1.5 eV of the Fermi level it is lowest (0.18) at +0.95 eV."]}, "run_times": {"this_property": ["Our DFT code, r²SCAN+rVV10 single point with density of states (7 atoms, 256 k-points, 1,575-point k-mesh for the density of states): 27 s on 16 vCPUs (AMD EPYC)."]}}